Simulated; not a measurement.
{"formula": "Ca2MgSn3Te6", "space_group": "C2/m", "property": "band gap", "method": {"name": "HSE06, without phonons or spin–orbit coupling, but for the values that name the coupling", "program": "dft", "known_error": "In our tests on 27 semiconductors to which it gave under 1 eV, HSE06 missed the measured gap by 0.2 eV on average."}, "notes": ["HSE06's band edges were sought on its k-mesh, at points where the ground state's bands lie at or near their edges, and where its own levels pointed to a narrower gap. So a place that symmetry doesn't fix is usually taken from those bands, and is only rough.", "The change that spin–orbit coupling makes to the gap is from HSE06 made self-consistent with it.", "In our tests on 16 gaps under 4 eV, HSE06 with the coupling was 0.2 eV narrower than measured on average, and it can be 1 eV narrower in an ionic crystal.", "Coordinates of k are in the reciprocal axes of the conventional cell."], "values": {"band_gap_eV": 0.83, "gap_type": "indirect", "valence_top_at": "zone-boundary point k = (1, 0, −0.5)", "conduction_bottom_at": "near k = (0.05, 0.45, −0.49)", "least_direct_gap_eV": 1.34, "least_direct_gap_at": "near k = (0.51, 0, −0.47)", "band_gap_with_spin_orbit_eV": 0.74, "least_direct_gap_with_spin_orbit_eV": 1.2}, "structure": {"cell": {"a": 19.424, "b": 4.456, "c": 8.95, "beta": 103.52}, "sites": [["Ca", "4i", 0.3347, 0, 0.6676], ["Mg", "2a", 0, 0, 0], ["Sn", "2c", 0, 0, 0.5], ["Sn", "4i", 0.3343, 0, 0.164], ["Te", "4i", 0.1578, 0, 0.0803], ["Te", "4i", 0.1671, 0, 0.5829], ["Te", "4i", 0.4977, 0, 0.2364]], "relaxed_in": "r²SCAN+rVV10", "starting_structure": "a calculated one from the Alexandria database"}, "ground_state": {"method": "r²SCAN+rVV10", "program": "dft", "energy_above_hull_meV_per_atom": 62, "band_gap_eV": 0.64, "band_gap_with_spin_orbit_eV": 0.57, "magnetic_order": "none"}, "run_times": {"this_property": ["HSE06 single point with band energies, 2 runs (12 atoms): 14 s (10 k-points, bands at 2 k-points) and 29 s (36 k-points, bands at 7 k-points) on 16 vCPUs (AMD EPYC).", "HSE06+SOC single point with band energies (12 atoms, 10 k-points, bands at 2 k-points): 61 s on 32 vCPUs (AMD EPYC).", "Together these used 44 vCPU-minutes."]}}